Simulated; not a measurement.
{"formula": "Na2PbNp3S8", "space_group": "R3m", "property": "Mössbauer parameters", "of": {"nucleus": "237Np"}, "method": {"name": "r²SCAN+rVV10", "program": "dft", "known_error": "In our tests its isomer shifts missed 6 measured ones by 6 mm/s on average, of a range of 92."}, "notes": ["The parameters are for atoms at rest. They are calculated with harder PAW data than usual. Velocities are for the γ ray of 59.54 keV. The coupling is eQVzz, for the ground level's tabulated quadrupole moment Q of +3886 mb (Stone, IAEA, INDC(NDS)-0833, 2021).", "The isomer shift is against NpAl₂, from the density at the nucleus by a straight line that is fitted to the measured shifts of 6 sites. So few sites, of which only one is in a metal, make the known error itself unsure. The one of Np(VI) was missed by 16 mm/s when it was left out of the fit. We haven't compared this nucleus's calculated couplings with measured ones.", "Spin–orbit coupling is left out, which can move the gradients at and beside Pb and Np. In our tests it moved some heavy elements' by next to nothing, and Bi's in Bi₂Se₃ by over half.", "The gradients are those of the magnetic state, whose order, uneven filling of the orbitals or slight distortion can give a site a gradient or an asymmetry that the structure's symmetry forbids.", "The remaining notes are on the crystal's structure and ground state.", "A partly filled 5f shell has several states in r²SCAN, and a calculation can end in one that is up to 0.1 eV per atom above the lowest, with another gap and another ranking of the magnetic orders.", "The ground state's moments on neptunium are the spins alone, without the orbital moments that spin–orbit coupling brings. The real moments on neptunium, and their order, may be quite different, or they may vanish.", "r²SCAN puts the filled 5f levels of neptunium too high and the empty ones too low, so the real gap may be much wider than r²SCAN's.", "With spin–orbit coupling a gap in r²SCAN+rVV10 is usually too narrow, so it needn't be nearer the real one than the gap without.", "r²SCAN+rVV10 can choose the wrong magnetic order, or give one to a crystal that really has none."], "structure": {"cell": {"a": 8.178, "c": 20.048}, "sites": [["Na", "3a", 0, 0, 0], ["Na", "3a", 0, 0, 0.3764], ["Pb", "3a", 0, 0, 0.6143], ["Np", "9b", 0.1689, 0.8311, 0.8293], ["S", "3a", 0, 0, 0.2356], ["S", "3a", 0, 0, 0.7599], ["S", "9b", 0.1533, 0.8467, 0.0928], ["S", "9b", 0.1838, 0.8162, 0.5697]], "relaxed_in": "r²SCAN+rVV10", "starting_structure": "a calculated one from the Alexandria database"}, "values": {"sites": {"Np": {"isomer_shift_mm_per_s": -2, "quadrupole_coupling_mm_per_s": null}}}, "ground_state": {"method": "r²SCAN+rVV10", "program": "dft", "energy_above_hull_meV_per_atom": 100, "magnetic_order": "antiferromagnetic"}, "notes_on_the_results": {"notes": ["At Np the calculation gives a quadrupole coupling eQVzz of +36.45 mm/s, from Vzz = +18.6 and η = 0.64, with Vzz in 10²¹ V/m².", "No quadrupole coupling is given as a value, since the f shell may be partly filled, and this calculation can't be relied on for which of its orbitals are filled.", "No hyperfine field is given, since at Np it usually comes mostly from the 5f electrons' orbital moment, which needs spin–orbit coupling."]}, "run_times": {"this_property": ["r²SCAN+rVV10 single point with electric field gradients (28 atoms, 64 k-points, spin-polarised, 800 eV cutoff): 41 min on 16 vCPUs (Intel Xeon)."]}}